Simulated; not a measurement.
{"material": "AlN with B on 4.17% of the cation sites, as a (0001) film at -2% biaxial strain", "series": ["AlN with 2 B on cation sites, in a cell of 48 formula units, as a film: the strain changes", "AlN with n B on cation sites, in a cell of 48 formula units, as a film at -2% strain: the number n changes"], "method": "Plane-wave PAW DFT in our DFT code, with static nuclei, in a neutral periodic cell of 48 formula units, Al46B2N48. Structures were searched with the learned potential PET-MAD, which also proposed the steps, and relaxed on r²SCAN+rVV10's forces at the k-point (¼, ¼, ¼). Values in r²SCAN, PBEsol and LDA are each relaxed again in that functional, on its own lattice, and HSE06's are single points on the r²SCAN+rVV10 structures. Energies, gaps and charges are taken on four k-points that include Γ, after a search for lower electronic states, which also tries spin in the main method, and in the others if the gap is narrow. A gap is between the last filled and the first empty level there, a defect's included. The smooth cutoff is centred at 570 eV, or 510 eV in HSE06. The film is a bulk cell with no surfaces, whose plane is held at this strain from the same composition's stress-free wurtzite phase (positive is tensile). Its height is free. The cations are in one fixed quasi-random arrangement. VASP 6.6.1 repeated the r²SCAN+rVV10 points at (¼, ¼, ¼) and 600 eV. Coordinations are Hoppe's effective ones, with their weighted bond lengths. The layered structure is the wurtzite's own cell, relaxed with each column's mean buckling held at zero, so it needn't be a minimum. Two cells' levels are lined up by the mean electrostatic potential at their N atoms. There is no vibrational, surface or interface energy.", "known_errors": ["The checks against measurements give mean differences, for r²SCAN+rVV10 unless another method is named. Our marks were set beforehand. A value's is in brackets, and changes between compositions or stresses have to be within 50% of their size, with 80% going the right way.", "The lattice constant a, against AlScN and GaScN films: 0.8% off on 13 values (mark 1%); the changes are 31% off; 9 of 9 go the right way. This met our marks.", "The ratio c/a, against AlScN, AlBN, GaScN and ZnMgO films: 0.9% off on 20 values (mark 1.5%); the changes are 33% off; 12 of 12 go the right way. This met our marks.", "The HSE06 gap, against AlScN, AlBN, AlYN and ZnMgO films: 12% off on 13 values (mark 10%); the changes are 39% off; 7 of 8 go the right way. This missed our marks.", "The dopant's share past which rock salt is lower than wurtzite, against where it first appears in films: 33% off on 4 values (mark 25%). This missed our marks. It's 49% against 35 to 40% in AlScN, 37% against 58% in ZnMgO, and 19% against 30% in AlCrN.", "Other dopants weren't checked, nor the effects of vacancies or strain.", "VASP's r²SCAN+rVV10 differs by 1% on 7 energies (of 339 meV per formula unit on average).", "In undoped crystals, on 33 energies (of 350 meV per formula unit on average), the differences from the RPA are 3% for r²SCAN+rVV10, 5% for r²SCAN, 9% for PBEsol, 6% for LDA and 4% for HSE06.", "A doped cell's stress-free phases are searched twice, the second time harder. So a lower form may remain.", "Another quasi-random arrangement of the dopants changed 36 energies between phases by 5% on average, and 27 meV per formula unit at most."], "energy_over_the_wurtzite_phase_meV_per_formula_unit": {"layered hexagonal (held flat)": {"r²SCAN+rVV10": 576.2, "r²SCAN": 573.7, "PBEsol": 542.1, "LDA": 560.1, "HSE06": 569.4, "r²SCAN+rVV10 in VASP": 577.8, "methods_agree_on_the_sign": "yes"}}, "lowest_of_these": {"r²SCAN+rVV10": "wurtzite", "r²SCAN": "wurtzite", "PBEsol": "wurtzite", "LDA": "wurtzite", "HSE06": "wurtzite", "r²SCAN+rVV10 in VASP": "wurtzite"}, "changes": {"from": "AlN with B on 4.17% of the cation sites, as a (0001) film at 0% biaxial strain", "the layered hexagonal (held flat) phase's energy over the wurtzite phase's, in meV per formula unit": {"r²SCAN+rVV10": 149.9, "r²SCAN": 144.9, "PBEsol": 148.3, "LDA": 156.2, "HSE06": 147.3, "methods_agree_on_the_sign": "yes"}, "the wurtzite phase's gap, in eV": {"r²SCAN+rVV10": 0.34, "r²SCAN": 0.34, "PBEsol": 0.31, "LDA": 0.32, "HSE06": 0.36, "methods_agree_on_the_sign": "yes"}, "the wurtzite phase's last filled and first empty levels, in eV": {"HSE06": [-0.21, 0.15]}}, "phases": {"wurtzite": {"search": "PET-MAD relaxed 17 starts, of which 17 kept this phase, and r²SCAN+rVV10 refined 1.", "r²SCAN+rVV10": {"a_A": 3.021, "c_A": 4.993, "c_over_a": 1.653, "mean_u": 0.3762, "least_and_most_buckling_of_a_column_A": [0.59, 0.73], "volume_per_cation_site_A3": 19.73, "by_element": {"Al": {"coordination": 4.0, "bond_A": 1.867, "bader_charge_e": 2.5}, "B": {"coordination": 4.0, "bond_A": 1.648, "bader_charge_e": 2.21}, "N": {"coordination": 3.9, "bond_A": 1.85, "bader_charge_e": -2.49}}, "mean_stress_in_the_plane_GPa": -10.8}, "r²SCAN": {"a_A": 3.024, "c_A": 4.998}, "PBEsol": {"a_A": 3.029, "c_A": 5.006}, "LDA": {"a_A": 3.006, "c_A": 4.968}, "gap_eV": {"r²SCAN+rVV10": 5.26, "r²SCAN": 5.27, "PBEsol": 4.45, "LDA": 4.76, "HSE06": 6.02}}, "layered hexagonal (held flat)": {"r²SCAN+rVV10": {"a_A": 3.021, "c_A": 4.644, "c_over_a": 1.537, "mean_u": 0.5, "least_and_most_buckling_of_a_column_A": [0.0, 0.0], "volume_per_cation_site_A3": 18.35, "by_element": {"Al": {"coordination": 3.3, "bond_A": 1.774, "bader_charge_e": 2.52}, "B": {"coordination": 3.0, "bond_A": 1.462, "bader_charge_e": 2.32}, "N": {"coordination": 3.1, "bond_A": 1.744, "bader_charge_e": -2.52}}, "mean_stress_in_the_plane_GPa": -45.8}, "r²SCAN": {"a_A": 3.024, "c_A": 4.688}, "PBEsol": {"a_A": 3.029, "c_A": 4.63}, "LDA": {"a_A": 3.006, "c_A": 4.57}, "gap_eV": {"r²SCAN+rVV10": 4.36, "r²SCAN": 4.36, "PBEsol": 3.65, "LDA": 3.91, "HSE06": 5.05}, "last_filled_and_first_empty_levels'_shifts_from_the_wurtzite_phase_eV": {"HSE06": [1.29, 0.32]}}}, "r²SCAN+rVV10_structure_of_the_wurtzite_phase": {"cell_A": [[9.062, 0.0, 0.0], [0.0, 10.464, 0.0], [0.0, 0.0, 9.985]], "fractional_positions": {"Al": "0.0004 0.9986 0.0001; 0.1680 0.2483 0.0002; 0.9979 0.1661 0.2499; 0.1673 0.4147 0.2506; 0.0034 0.0005 0.5003; 0.1683 0.2437 0.5005; 0.9993 0.1665 0.7511; 0.1668 0.4157 0.7505; 0.0004 0.5002 0.0006; 0.1671 0.7517 0.9999; 0.9969 0.6666 0.2505; 0.1705 0.9182 0.2544; 0.0024 0.5006 0.5005; 0.1713 0.7539 0.5008; 0.9994 0.6676 0.7501; 0.1689 0.9181 0.7439; 0.3342 0.9991 0.9983; 0.4994 0.2499 0.0000; 0.3354 0.1618 0.2536; 0.5009 0.4211 0.2508; 0.4984 0.2451 0.5007; 0.3338 0.1640 0.7444; 0.5012 0.4171 0.7500; 0.3334 0.5000 0.0002; 0.5034 0.7496 0.0035; 0.3375 0.6657 0.2502; 0.5006 0.9148 0.2543; 0.3332 0.4988 0.5012; 0.4978 0.7527 0.4945; 0.3347 0.6670 0.7505; 0.4980 0.9165 0.7432; 0.6654 0.9993 0.9997; 0.8326 0.2513 0.0005; 0.6665 0.1677 0.2505; 0.8315 0.4230 0.2511; 0.6625 0.0012 0.5008; 0.8333 0.2515 0.5004; 0.6669 0.1667 0.7508; 0.8321 0.4184 0.7497; 0.6662 0.5043 0.0045; 0.8296 0.7479 0.0042; 0.8289 0.9126 0.2507; 0.6646 0.5029 0.4940; 0.8312 0.7490 0.4945; 0.6662 0.6670 0.7484; 0.8329 0.9152 0.7499", "B": "0.3339 0.9999 0.5001; 0.6657 0.6678 0.2510", "N": "0.9988 0.9961 0.1901; 0.1685 0.2465 0.1896; 0.9987 0.1665 0.4376; 0.1683 0.4124 0.4391; 0.9990 0.0000 0.6882; 0.1662 0.2490 0.6883; 0.9992 0.1664 0.9398; 0.1668 0.4157 0.9389; 0.0014 0.5000 0.1886; 0.1672 0.7514 0.1896; 0.0033 0.6693 0.4384; 0.1851 0.9262 0.4456; 0.0006 0.5004 0.6890; 0.1674 0.7497 0.6887; 0.9990 0.6680 0.9401; 0.1678 0.9178 0.9338; 0.3362 0.9968 0.1852; 0.4996 0.2522 0.1896; 0.3339 0.1469 0.4452; 0.4980 0.4133 0.4384; 0.3338 0.9997 0.6675; 0.5006 0.2501 0.6884; 0.3341 0.1650 0.9344; 0.5018 0.4175 0.9398; 0.3326 0.4999 0.1878; 0.5182 0.7425 0.1964; 0.3329 0.6651 0.4375; 0.4819 0.9262 0.4448; 0.3334 0.4998 0.6895; 0.5007 0.7490 0.6832; 0.3349 0.6677 0.9402; 0.4993 0.9153 0.9343; 0.6651 0.0002 0.1890; 0.8316 0.2542 0.1888; 0.6673 0.1671 0.4381; 0.8339 0.4191 0.4385; 0.6670 0.0002 0.6884; 0.8332 0.2511 0.6891; 0.6667 0.1664 0.9390; 0.8314 0.4187 0.9396; 0.6657 0.5198 0.1963; 0.8148 0.7402 0.1958; 0.6640 0.6695 0.4181; 0.8325 0.9175 0.4385; 0.6661 0.5016 0.6837; 0.8323 0.7492 0.6841; 0.6661 0.6671 0.9352; 0.8329 0.9147 0.9398"}}, "run_times": ["one phase's search with PET-MAD, and its r²SCAN+rVV10 relaxations in our DFT code (96 atoms): 122 s on 4 vCPUs (AMD EPYC).", "one phase's search with PET-MAD, and its r²SCAN+rVV10 relaxations in our DFT code (96 atoms): 98 s on 8 vCPUs (AMD EPYC).", "one phase's r²SCAN+rVV10 relaxations in our DFT code as a clamped film, with starts and steps from PET-MAD (96 atoms): 123 s on 4 vCPUs (AMD EPYC).", "one route's r²SCAN+rVV10 relaxations and elastic bands in our DFT code, with starts and steps from PET-MAD (96 atoms): 545 s on 8 vCPUs (AMD EPYC).", "r²SCAN+rVV10 single points in our DFT code, with a search for lower electronic states and Bader charges (96 atoms): 163 s on 16 vCPUs (Intel Xeon).", "the phases, bands and saddle relaxed again in r²SCAN, in our DFT code, with steps from PET-MAD (96 atoms): 454 s on 8 vCPUs (AMD EPYC).", "r²SCAN single points in our DFT code, with a search for lower electronic states (96 atoms): 31 s on 16 vCPUs (AMD EPYC).", "the phases, bands and saddle relaxed again in PBEsol, in our DFT code, with steps from PET-MAD (96 atoms): 418 s on 8 vCPUs (AMD EPYC).", "PBEsol single points in our DFT code, with a search for lower electronic states (96 atoms): 23 s on 16 vCPUs (AMD EPYC).", "the phases, bands and saddle relaxed again in LDA, in our DFT code, with steps from PET-MAD (96 atoms): 409 s on 8 vCPUs (AMD EPYC).", "LDA single points in our DFT code, with a search for lower electronic states (96 atoms): 24 s on 16 vCPUs (AMD EPYC).", "HSE06 single points in our DFT code, with a search for lower electronic states (96 atoms): 21 s on one H200."]}